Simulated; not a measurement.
{"material": "amorphous SiO₂/largely crystalline HfO₂ with an oxide layer of 75% La and 25% Zr", "family": "dipole layers between amorphous silica and largely crystalline hafnia", "design": {"dopant": "La", "codopant": "Zr", "share": 25}, "added_cations_1e14_per_cm2": {"La": 5.44, "Zr": 1.81}, "method": "Learned potentials made this structure. NEP89 quenched the two films, and PET-MAD relaxed them, and then, with every mass set to 25 u, melted the middle of the stack at 5000 K, held it at 3200 K for 4.5 ps, cooled it to 1400 K in 9 ps and then to 100 K, and relaxed it. r²SCAN at 500 eV (PAW, Γ point, dipole correction) then relaxed it for up to 12 steps, towards 0.12 eV/Å. Atoms tagged 0 stayed where the potentials put them, and those tagged 2 moved as one body. The undoped stacks' and crystalline oxides' values were calculated beforehand in the DFT code, with the same PAW files. A threshold shift is the vacuum step of a blank, which is the same stack with a layer of HfO₂, less this stack's.", "check_against_measurements": "This method missed its check: for six elements, differences between mean shifts were 0.32 V off, where 0.25 was allowed and predicting no change gives 0.44. That supports a large change's direction, and not its size. The other quantities are unchecked. No measured shift was compared for Zr.", "limits": "There is no silicon channel, gate metal or fixed charge, and the layer was put at the interface by hand. The potentials have no explicit long-range electrostatics. PET-MAD's energies favour large dipoles more than r²SCAN's do, so it probably exaggerates differences between layers. The slab's free faces can set its gap. The melt's height is fixed by an assumed volume for each oxide, which the added thickness mostly repeats.", "note": "This is one small glass. Its step scatters from glass to glass by 0.6 to 1.2 V, depending on the layer, so only the mean of many is a prediction. A state's shares are as the DFT code divides it among the atoms, and another division would give other shares.", "zero_of_the_shifts": "The blank only adds HfO₂ to HfO₂, which should shift nothing, yet its vacuum step lies 0.26 ± 0.05 V from that of the stack with no layer, for an unknown cause. So the zero of these shifts is unsure by about that much, and those from the blank were mostly more negative than the measured ones.", "threshold_shift_of_all_cells_V": {"mean": -0.582, "standard_error": 0.071, "cells": 128, "mean_from_the_stack_with_no_layer": -0.317}, "r2SCAN": {"vacuum_step_hafnia_less_silica_eV": -1.573, "slab_gap_eV": 4.197, "highest_filled_state_shares": {"O": 0.94, "Si": 0.02, "Hf": 0.0, "La": 0.04, "Zr": 0.01}, "lowest_empty_state_shares": {"O": 0.39, "Si": 0.0, "Hf": 0.43, "La": 0.13, "Zr": 0.04}, "threshold_shift_V": 0.278, "largest_force_left_eV_per_angstrom": 0.34, "dopants": {"La": {"effective_coordination_number": 5.46, "oxygen_bond_angstrom": 2.411, "share_of_its_oxygens_on_Si": 0.63, "share_of_its_oxygens_on_Hf": 0.52}, "Zr": {"effective_coordination_number": 4.64, "oxygen_bond_angstrom": 2.045, "share_of_its_oxygens_on_Si": 0.0, "share_of_its_oxygens_on_Hf": 0.9}}, "Si_O_Si_bridges": 41, "oxygens_on_one_Si": 14, "O_O_bonds": 0}, "structure_from_the_learned_potentials": {"cell_angstrom": [10.5, 10.5, 29.0], "elements": "O O Si O O O O Si O O O Si O O O Si O Si Si O O O O O O O Si O Si Si O O O Si O O Si O Si O Si O O O O Si O O Si O Si O O O O Si O O Si O O Si Si O O Si Si O Si Si O O O O Hf O O O O O O O O O Hf Hf O Hf Hf O O Hf O Hf O O O Hf O Hf Hf O O O O O O Hf Hf O O O Hf Hf O O Hf O Hf O O Hf O O O Hf O O O O Hf Hf O Hf O O O Hf O O O O Hf Hf O O O O O O O O La La Zr La O Zr La O O O La O La", "tags": "100010011000011001001011001001101010111110011001111100111000010011110011221211122212221211122112112121212221221112121211222212211112221121112121111111111111111111111", "positions_angstrom": [[6.49, 9.054, 9.707], [10.329, 9.98, 5.273], [3.38, 1.358, 5.976], [6.757, 5.049, 8.17], [0.885, 9.297, 9.693], [6.169, 8.656, 5.473], [4.841, 9.188, 7.655], [4.066, 9.285, 11.705], [8.035, 4.127, 12.847], [3.032, 5.545, 5.048], [8.821, 7.913, 5.349], [7.364, 7.682, 6.017], [7.902, 3.769, 6.201], [8.464, 7.275, 10.059], [5.147, 2.5, 12.874], [0.332, 0.782, 6.092], [10.494, 8.426, 7.382], [4.187, 2.072, 8.999], [10.331, 9.633, 8.471], [9.469, 2.91, 8.197], [0.767, 2.268, 10.155], [4.723, 3.605, 8.798], [5.308, 5.921, 10.214], [5.378, 0.946, 9.181], [10.488, 4.592, 6.493], [1.016, 7.548, 5.082], [10.299, 3.365, 9.501], [3.54, 8.05, 5.711], [9.413, 3.357, 6.637], [4.921, 3.908, 13.63], [9.192, 3.618, 10.674], [0.295, 0.471, 7.695], [3.274, 2.084, 10.345], [10.304, 8.426, 5.751], [2.457, 9.294, 12.036], [1.853, 0.997, 5.656], [1.341, 8.474, 11.019], [1.313, 6.116, 15.415], [6.064, 1.132, 12.908], [7.387, 1.685, 12.019], [1.944, 2.397, 11.287], [9.912, 2.078, 5.769], [6.963, 6.157, 5.713], [6.641, 3.738, 10.547], [0.746, 4.614, 8.973], [3.625, 4.202, 5.814], [1.872, 6.428, 7.214], [5.104, 10.375, 12.379], [7.839, 8.376, 9.099], [4.021, 9.44, 10.108], [5.856, 4.585, 9.427], [1.676, 1.424, 12.531], [3.558, 1.579, 7.583], [3.666, 2.724, 5.125], [1.932, 3.914, 11.996], [5.216, 9.821, 9.09], [4.409, 7.698, 12.089], [4.324, 0.111, 5.509], [2.386, 6.914, 5.73], [5.187, 4.408, 6.182], [7.48, 7.823, 7.616], [8.499, 8.311, 15.296], [4.714, 9.126, 6.054], [2.556, 3.998, 7.038], [1.867, 6.953, 10.903], [7.83, 3.239, 11.524], [5.437, 6.454, 11.747], [3.525, 3.854, 14.443], [6.7, 4.818, 6.559], [1.29, 4.928, 7.45], [8.605, 6.658, 15.61], [8.818, 9.691, 8.973], [6.354, 5.697, 23.887], [1.104, 8.451, 22.127], [6.346, 0.263, 16.519], [1.096, 5.723, 21.936], [0.596, 7.21, 17.806], [4.215, 5.685, 16.556], [8.228, 7.585, 18.225], [4.608, 8.453, 22.115], [4.607, 0.478, 21.93], [6.355, 0.447, 23.883], [10.04, 3.938, 15.677], [2.852, 5.698, 23.881], [9.857, 9.571, 22.424], [8.103, 1.734, 23.52], [2.749, 4.433, 20.301], [8.103, 6.982, 23.517], [0.896, 6.05, 19.778], [5.009, 9.922, 17.809], [9.8, 4.868, 20.24], [4.604, 1.735, 23.514], [4.603, 3.201, 22.125], [4.706, 0.088, 19.731], [6.035, 1.591, 19.569], [9.854, 8.135, 23.952], [1.13, 9.966, 18.007], [9.816, 8.79, 18.213], [6.352, 8.138, 23.939], [4.572, 5.519, 19.777], [4.604, 6.988, 23.509], [3.103, 1.202, 18.764], [6.352, 2.888, 23.948], [4.709, 3.899, 18.4], [1.1, 3.198, 22.124], [9.851, 5.694, 23.887], [8.11, 8.448, 22.127], [10.213, 5.657, 16.527], [9.849, 4.317, 22.417], [9.851, 2.886, 23.945], [0.792, 2.22, 19.436], [9.924, 7.392, 20.003], [8.186, 6.158, 19.759], [2.851, 4.319, 22.417], [8.507, 2.337, 19.354], [2.858, 8.137, 23.938], [1.284, 0.375, 19.775], [9.858, 0.445, 23.896], [4.554, 3.361, 16.373], [6.001, 6.736, 19.199], [2.852, 2.887, 23.944], [2.857, 9.57, 22.413], [8.11, 0.472, 21.939], [4.605, 5.722, 21.932], [7.922, 10.444, 17.85], [1.102, 1.734, 23.516], [2.859, 0.446, 23.881], [9.704, 9.014, 16.135], [2.907, 9.72, 20.344], [6.401, 9.657, 20.332], [6.949, 3.273, 18.751], [6.354, 4.319, 22.419], [8.101, 3.194, 22.124], [1.101, 6.984, 23.516], [7.96, 4.991, 18.034], [9.843, 1.52, 14.257], [8.102, 5.722, 21.935], [2.601, 6.769, 16.981], [2.588, 3.038, 16.73], [9.818, 10.051, 20.008], [1.1, 0.476, 21.935], [1.045, 4.84, 18.074], [6.361, 9.57, 22.414], [7.921, 0.531, 19.772], [6.805, 6.82, 12.389], [8.768, 8.543, 13.749], [6.456, 4.519, 20.324], [7.006, 8.828, 15.806], [4.481, 1.275, 16.123], [1.85, 0.489, 15.325], [5.935, 4.096, 14.885], [6.621, 0.83, 14.414], [2.377, 5.93, 12.804], [6.388, 6.773, 16.94], [2.929, 10.472, 16.849], [1.388, 2.689, 14.607], [4.728, 5.204, 12.626], [2.259, 3.216, 18.699], [8.159, 2.882, 14.854], [6.628, 2.421, 16.88], [2.981, 6.651, 19.035], [3.134, 8.522, 16.372], [8.94, 6.695, 12.142], [0.108, 8.394, 12.056], [0.275, 10.061, 13.788]]}, "structure_after_r2SCAN": {"cell_angstrom": [10.5, 10.5, 29.0], "elements": "O O Si O O O O Si O O O Si O O O Si O Si Si O O O O O O O Si O Si Si O O O Si O O Si O Si O Si O O O O Si O O Si O Si O O O O Si O O Si O O Si Si O O Si Si O Si Si O O O O Hf O O O O O O O O O Hf Hf O Hf Hf O O Hf O Hf O O O Hf O Hf Hf O O O O O O Hf Hf O O O Hf Hf O O Hf O Hf O O Hf O O O Hf O O O O Hf Hf O Hf O O O Hf O O O O Hf Hf O O O O O O O O La La Zr La O Zr La O O O La O La", "tags": "100010011000011001001011001001101010111110011001111100111000010011110011221211122212221211122112112121212221221112121211222212211112221121112121111111111111111111111", "positions_angstrom": [[6.479, 9.059, 9.71], [10.329, 9.98, 5.273], [3.38, 1.358, 5.976], [6.757, 5.049, 8.17], [0.777, 9.274, 9.77], [6.169, 8.656, 5.473], [4.841, 9.188, 7.655], [4.026, 9.277, 11.608], [7.976, 3.994, 12.783], [3.032, 5.545, 5.048], [8.821, 7.913, 5.349], [7.364, 7.682, 6.017], [7.902, 3.769, 6.201], [8.435, 7.265, 10.039], [5.252, 2.496, 12.654], [0.332, 0.782, 6.092], [10.494, 8.426, 7.382], [4.221, 2.065, 8.974], [10.331, 9.633, 8.471], [9.469, 2.91, 8.197], [0.789, 2.186, 9.95], [4.723, 3.605, 8.798], [5.359, 5.956, 10.163], [5.424, 0.957, 9.146], [10.488, 4.592, 6.493], [1.016, 7.548, 5.082], [10.323, 3.359, 9.465], [3.54, 8.05, 5.711], [9.413, 3.357, 6.637], [4.896, 3.872, 13.407], [9.261, 3.59, 10.681], [0.295, 0.471, 7.695], [3.302, 2.05, 10.307], [10.304, 8.426, 5.751], [2.418, 9.24, 11.937], [1.853, 0.997, 5.656], [1.45, 8.296, 10.868], [1.238, 6.201, 14.973], [6.098, 1.085, 12.668], [7.409, 1.569, 11.744], [1.911, 2.341, 11.121], [9.912, 2.078, 5.769], [6.963, 6.157, 5.713], [6.697, 3.745, 10.475], [0.747, 4.633, 8.974], [3.625, 4.202, 5.814], [1.872, 6.428, 7.214], [5.063, 10.381, 12.229], [7.827, 8.383, 9.096], [3.975, 9.475, 10.02], [5.858, 4.592, 9.409], [1.589, 1.333, 12.313], [3.558, 1.579, 7.583], [3.666, 2.724, 5.125], [1.797, 3.838, 11.827], [5.225, 9.834, 9.07], [4.428, 7.731, 12.019], [4.324, 0.111, 5.509], [2.386, 6.914, 5.73], [5.187, 4.408, 6.182], [7.48, 7.823, 7.616], [8.363, 8.276, 14.682], [4.714, 9.126, 6.054], [2.556, 3.998, 7.038], [2.246, 6.98, 10.489], [7.85, 3.15, 11.428], [5.406, 6.457, 11.706], [3.497, 3.661, 14.176], [6.7, 4.818, 6.559], [1.29, 4.928, 7.45], [8.571, 6.599, 14.704], [8.807, 9.695, 8.948], [6.2, 5.586, 23.384], [0.95, 8.34, 21.623], [6.195, 0.014, 16.087], [0.942, 5.612, 21.432], [0.599, 7.219, 17.406], [4.088, 5.641, 16.222], [8.537, 6.93, 17.304], [4.454, 8.342, 21.612], [4.452, 0.367, 21.427], [6.2, 0.336, 23.379], [9.954, 4.069, 15.333], [2.698, 5.588, 23.378], [9.703, 9.46, 21.921], [7.948, 1.623, 23.016], [2.647, 4.344, 19.812], [7.949, 6.872, 23.014], [0.739, 6.036, 19.291], [4.841, 9.791, 17.376], [9.663, 4.752, 19.684], [4.45, 1.625, 23.01], [4.449, 3.091, 21.621], [4.522, -0.084, 19.267], [5.871, 1.409, 19.225], [9.7, 8.025, 23.448], [0.889, 9.873, 17.534], [9.645, 8.719, 17.709], [6.198, 8.027, 23.436], [4.456, 5.473, 19.213], [4.45, 6.877, 23.005], [2.929, 1.091, 18.346], [6.198, 2.777, 23.445], [4.555, 3.744, 17.959], [0.946, 3.088, 21.621], [9.697, 5.583, 23.384], [7.956, 8.337, 21.623], [10.051, 5.863, 16.059], [9.695, 4.207, 21.914], [9.696, 2.775, 23.441], [0.608, 2.124, 18.991], [9.639, 7.294, 19.473], [8.04, 5.912, 19.139], [2.696, 4.208, 21.914], [8.34, 2.11, 18.801], [2.703, 8.026, 23.435], [1.118, 0.277, 19.294], [9.703, 0.334, 23.393], [4.412, 3.057, 16.009], [5.988, 6.578, 18.539], [2.697, 2.776, 23.441], [2.703, 9.459, 21.91], [7.955, 0.361, 21.436], [4.451, 5.612, 21.428], [7.84, 10.04, 17.459], [0.948, 1.623, 23.013], [2.704, 0.335, 23.378], [9.574, 8.864, 15.613], [2.718, 9.573, 19.854], [6.23, 9.47, 19.842], [6.721, 3.053, 18.359], [6.2, 4.208, 21.915], [7.946, 3.084, 21.621], [0.947, 6.874, 23.012], [7.637, 4.634, 17.415], [9.719, 1.527, 13.999], [7.947, 5.611, 21.432], [2.503, 6.77, 16.552], [2.448, 2.8, 16.345], [9.669, 9.915, 19.566], [0.945, 0.365, 21.432], [0.941, 4.833, 17.612], [6.206, 9.46, 21.91], [7.758, 0.34, 19.329], [6.717, 6.686, 12.51], [8.638, 8.749, 13.178], [6.329, 4.425, 19.834], [6.87, 8.624, 15.312], [4.336, 1.039, 15.597], [1.613, 0.437, 14.942], [5.865, 4.086, 14.712], [6.655, 0.739, 14.15], [2.25, 5.954, 12.502], [6.323, 6.346, 16.173], [2.739, 10.408, 16.392], [1.211, 2.723, 14.274], [4.624, 5.182, 12.473], [2.034, 3.16, 18.262], [8.108, 2.829, 14.834], [6.406, 2.092, 16.55], [2.868, 6.622, 18.645], [3.015, 8.5, 15.874], [8.843, 6.464, 12.068], [0.432, 7.737, 12.022], [0.165, 10.079, 13.344]]}, "run_times": ["melt and quench of 2 cells with the learned potential PET-MAD, 64 runs (165 atoms): 2,070 to 5,464 s each on 4 vCPUs (AMD EPYC, Intel Xeon).", "r²SCAN relaxation, 128 runs (165 atoms): 116 to 907 s each on 16 vCPUs (AMD EPYC, Intel Xeon).", "HSE06 single point, 4 runs (165 atoms): 551 to 879 s each on 16 vCPUs (AMD EPYC, Intel Xeon)."]}